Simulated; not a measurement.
{"formula": "Li4CoTiO6", "space_group": "C2", "property": "relaxed structure and formation energy", "method": {"name": "r²SCAN+U (U = 2.3 eV on Co and 1.4 eV on Ti)", "program": "dft", "known_error": "On oxides and halides with a U in our tests, it missed measured formation enthalpies by 0.03 eV per atom and volumes by 1% on average. Its competing phases and elements may have used any of our builds. Put on one zero, their energies agreed within 0.13 meV per atom in nine of ten, but about one magnetic run in fifty ended in another state."}, "notes": ["A learned potential took the relaxation's first steps, and DFT finished it. No distortion of lower symmetry was looked for, except any that an order of spins or orbitals brings, so the crystal may be unstable against one.", "The hull is built from a list of measured and predicted phases of these elements, in the same method. Most of those were relaxed by a learned potential and then loosely by DFT, which in a few left the potential's cell as it was.", "The energies of the metals with a U, and of O₂, F₂ and Cl₂, each have a shift that is fitted to measured formation enthalpies.", "A label such as Li1 counts that element's sites, in the structure's order.", "The formation energy is relative to bcc Li, Co's fitted energy, Ti's fitted energy and O₂'s fitted energy.", "Our list of phases has no other structure of this formula, so none was compared.", "Its gap is called direct or indirect in the zone of the magnetic cell, which is twice as large as the crystal's primitive cell and folds its bands.", "In our tests on oxides, the gap in r²SCAN with a U missed measured ones by 0.5 eV on average, and was about as often too wide as too narrow.", "r²SCAN+U can choose the wrong magnetic order, or give one to a crystal that really has none."], "caution": "Some of these results are doubtful; see the notes after them.", "values": {"formation_energy_eV_per_atom": -2.262, "energy_above_hull_meV_per_atom": 17, "band_gap_eV": 1.81, "gap_is_direct": false, "least_direct_gap_eV": 1.88, "density_g_per_cm3": 3.79, "volume_Å3_per_atom": 8.43, "magnetic_order": "antiferromagnetic", "kind_of_order_is_decided_in_this_method": true, "net_moment_μB_per_formula_unit": 0.0, "dimensions_of_bonding": 3, "is_polar": true, "nearest_neighbours_Å": {"Co–O": 1.88, "Ti–O": 1.95, "Li–O": 1.99}, "neighbours": {"Li1 and Li2": "6 O at 2.03 to 2.19 Å [LiO₆ octahedron, angles 81 to 101°]", "Li3": "6 O (2 at 1.99, 2 at 2.03 and 2 at 2.30 Å) [LiO₆ octahedron, uneven bonds, angles 82 to 100°]", "Li4": "6 O (4 at 2.07 and 2 at 2.09 Å) [LiO₆ octahedron, angles 82 to 96°]", "Co": "6 O (4 at 1.88 and 2 at 1.91 Å) [CoO₆ octahedron, angles 86 to 93°]", "Ti": "6 O (2 at 1.95 and 4 at 1.96 Å) [TiO₆ octahedron, angles 82 to 94°]", "O1, O2 and O3": "1 Co at 1.88 to 1.91 Å, 1 Ti at 1.95 to 1.96 Å and 4 Li at 1.99 to 2.30 Å"}, "shortest_distances_of_other_pairs_Å": {"Li–Li": 2.73, "Li–Co": 2.82, "Li–Ti": 2.85, "Co–Ti": 2.86}, "lowest_mixture_of_other_formulas": [{"formula": "Li2CoO3", "space_group": "C2/m", "share_of_atoms": 0.5, "formation_energy_eV_per_atom": -1.682, "structure_is_from": "the Materials Project"}, {"formula": "Li2TiO3", "space_group": "C2/c", "share_of_atoms": 0.5, "formation_energy_eV_per_atom": -2.877, "structure_is_from": "the Materials Project"}], "energy_above_that_mixture_meV_per_atom": 17}, "structure": {"cell": {"a": 4.95, "b": 8.605, "c": 5.028, "beta": 109.2}, "sites": [["Li", "2a", 0, 0, 0], ["Li", "2a", 0, 0.3226, 0], ["Li", "2a", 0, 0.6828, 0], ["Li", "2b", 0, 0.1649, 0.5], ["Co", "2b", 0, 0.8324, 0.5], ["Ti", "2b", 0, 0.5001, 0.5], ["O", "4c", 0.2184, 0.6697, 0.7309], ["O", "4c", 0.2392, 0.8412, 0.276], ["O", "4c", 0.2544, 0.4836, 0.2744]], "relaxed_in": "r²SCAN+U (U = 2.3 eV on Co and 1.4 eV on Ti)", "before_relaxation": {"source": "a calculated one from the Open Quantum Materials Database", "space_group": "C2", "cell": {"a": 5.012, "b": 8.666, "c": 5.035, "beta": 109.57}, "sites": [["Li", "2a", 0, 0, 0], ["Li", "2a", 0, 0.3196, 0], ["Li", "2a", 0, 0.6666, 0], ["Li", "2b", 0, 0.162, 0.5], ["Co", "2b", 0, 0.8312, 0.5], ["Ti", "2b", 0, 0.4954, 0.5], ["O", "4c", 0.2276, 0.6615, 0.7346], ["O", "4c", 0.2459, 0.8364, 0.269], ["O", "4c", 0.2477, 0.4857, 0.2677]]}}, "notes_on_the_results": {"notes": ["The lowest orders that were compared lie within 1 meV per magnetic atom of each other, so in this method the crystal would order only below about 10 K, if at all, unless other pairs of spins couple more strongly.", "Through their 6 O, Li1 to Li3 each share edges with 8 Li, 2 Co and 2 Ti, and corners with 2 Li (Li–O–Li 170 to 172°), 2 Co and 2 Ti. Through its 6 O, Li4 shares edges with 6 Li, 3 Co and 3 Ti, and corners with 6 Li (Li–O–Li 170 to 172°). Through its 6 O, Co shares edges with 9 Li and 3 Ti, and corners with 6 Li. Through its 6 O, Ti shares edges with 9 Li and 3 Co, and corners with 6 Li.", "Occupations of the d shells' natural orbitals, out of 1 for each spin, with U = 2.3 eV on Co and 1.4 eV on Ti: Co, majority 1.00 × 3, 0.55 × 2 and minority 1.00 × 2, 0.42, 0.41, 0.18; Ti, 0.30 × 2, 0.17 × 2, 0.16 in both spins.", "The electrons with a U may settle in several states, and this is the lowest that a search found in this cell."]}, "run_times": {"relaxation_and_ground_state": ["The learned potential PET-OMat, first guess at the structure, which DFT may not use (12 atoms): 9 s on 4 vCPUs (Intel Xeon).", "r²SCAN+U single point, 18 runs: from 10 s (12 atoms, 4×4×4 k-mesh, light settings) to 44 s (12 atoms, 100 k-points, spin-polarised) on 4 vCPUs (Intel Xeon), summing to 7.6 min.", "r²SCAN+U single point, 9 runs (spin-polarised): from 10 s (12 atoms, 448 k-points) to 77 s (24 atoms, 96 k-points, light settings) on 16 vCPUs, summing to 4.3 min.", "r²SCAN+U search for the lowest filling of the orbitals, 2 runs (spin-polarised, light settings): 40 s (24 atoms, 12 k-points) and 1.9 min (12 atoms, 3×3×3 k-mesh) on 4 vCPUs (Intel Xeon).", "r²SCAN+U relaxation, 3 runs (spin-polarised): from 12 s (12 atoms, 180 k-points, 8 steps) to 2.5 min (24 atoms, 90 k-points, 7 steps) on 16 vCPUs, summing to 2.9 min.", "r²SCAN+U single point with band energies, 2 runs (24 atoms, 224 k-points, spin-polarised): 17 s (bands at 20 k-points) and 69 s (bands at 124 k-points) on 16 vCPUs.", "Together these used 3.0 vCPU-hours."]}}